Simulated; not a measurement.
{"property": "XPS core-level shifts at a defect", "host": "silicon", "formula": "Si", "space_group": "Fd-3m", "defect": "Bi on a site of Si next to an interstitial H", "symbol": "Bi_Si–H_i(0)", "charge": 0, "series": ["Core-level shifts of Bi in silicon", "Core-level shifts of the host's atoms around a guest on a site of Si next to an interstitial H in silicon"], "method": "Every value is calculated by DFT, and not measured, in the plane-wave PAW program VASP 6.6.1. The cell has 216 sites, on a lattice from r²SCAN in our DFT code, with one mean-value k-point, a cutoff of 320 eV and the PAW files Bi_d, H and Si_GW. The start is the lowest state of this charge in an earlier search of many sites, shapes and spins, in r²SCAN and HSE06. Its relaxation is in the meta-GGA r²SCAN, as a closed shell. That state's bonds, charges and core levels are used to choose at most three atoms, within 5.5 Å of the defect. On that structure, r²SCAN, the screened hybrid HSE06 and the GGA PBEsol give each one's binding energy as the difference of two total energies (ΔSCF), without and with a whole core hole. Its electron leaves the cell, the valence electrons relax, and the atoms and the other core electrons are held. The hole has no spin, and there is no spin–orbit coupling. Such an energy holds a constant of the PAW file, so only its shift is given, from a reference in the same supercell. Our own code aligns each cell with the perfect one by its far atoms' core levels, and takes out the potential of a charged defect's images, as Kumagai and Oba's point charges (Phys. Rev. B 89, 195205) in the crystal's calculated static permittivity. The warm-ups start from neutral atoms' density, which in a charged cell draws a harmless warning from VASP's mixer (BRMIX).", "definitions": "A positive shift is to a higher binding energy. It's that between two peaks of one sample, with one Fermi level, in the limit of few defects. A defect that moves the Fermi level also moves all the peaks together, which isn't counted. A charged defect's own potential is counted, with no screening by free carriers or by a nearby defect of the other sign. The initial-state part is from the Kohn–Sham core level in the ground state, and the screening part is the rest, which is negative where the electrons screen the hole better than at the reference. The final state is the one that an SCF with a closed shell reached, and there are no satellites, widths or intensities. Few atoms lie beside a dilute defect, so a shift doesn't show that its peak could be seen. A small v is a vacancy.", "lab_check": "This method missed its lab check, whose mark was a mean miss of 25%. On 36 shifts of a host's atom with one or two known bonds changed, r²SCAN's mean miss was 0.63 eV, or 56% of the measured shifts' mean size (59% in HSE06 and 52% in PBEsol). Of the 34 that were measured at 0.3 eV or more, it gave 33 the right sign and 1 almost no shift, but it gave the smaller shift of Si–H in silicon the wrong sign. All are lines of O, C, Si, Ge or As, so no metal's line was checked, and none was measured at a lone defect in a bulk crystal. They are of the same bond at a surface, at an interface or in a film, where its strain, screening and charge differ. Our shift was too large in 13 of the 14 where our defect was charged (mostly O–H), and too small in 15 of the 22 where it was neutral. On 6 shifts between two forms of a guest, mostly in heavily doped or implanted samples, r²SCAN's mean miss was 2.55 eV (89%), with every sign right. Most of that miss is from two shifts in SiO₂ between forms of opposite charge, which it made about 2.5 times too large.", "known_error": "In our tests in r²SCAN, a cell about twice as large moved 35 shifts at 16 charged defects by a mean 0.02 eV (1.5% of their mean size) and at most 0.08, and 12 shifts at 6 neutral ones by a mean 0.04 eV (6%) and at most 0.15, at a deep defect in silicon. A cutoff of 600 eV with harder PAW files for the light elements moved 20 shifts by a mean 0.01 eV (0.7%). Like atoms' core levels in the perfect cells differ by up to 0.04 eV, and mostly by under 0.01, so a shift of under 0.1 eV means little. Searching 61 defects again, with three times the random moves, found a lower state at 7 of their 183 stable charges (4%).", "notes": ["H has no core level.", "With one k-point, atoms that should be alike beside a deep defect in silicon can differ in their places and shifts, and the most shifted of them is the one given. ", "Bi's PAW file holds its 5s and 5p shells frozen. It wasn't tested, but in our tests on gas molecules such files made W's and Pt's 4f shifts 31 and 4% larger than all-electron ΔSCF's in PySCF.", "In our tests on a few gas molecules, the frozen core of this PAW file for Si made Si 2p shifts about 10% larger than all-electron ΔSCF's in PySCF with bonds to F or Cl, and about 20% with bonds to O."], "lines": [{"line": "Bi 4f", "atom": "Bi2", "which": "the defect's own Bi", "neighbours_in_r²SCAN": "4 Si at 2.64 to 2.90 Å", "against": "the line of Bi_Si(+1) in the same crystal", "shift_eV": {"r²SCAN": -0.79, "HSE06": -0.8, "PBEsol": -0.72}, "agreement_between_methods": "The three methods agree on the sign. They span 0.08 eV, or 10% of their mean size.", "parts_in_r²SCAN_eV": {"initial_state": -0.78, "screening": -0.01}, "alignment_and_images_included_in_r²SCAN_eV": -0.21, "reference_sites_in_r²SCAN": [{"neighbours": "4 Si at 2.62 Å"}]}, {"line": "Si 2p", "atom": "Si3", "which": "the Si whose bonds the defect changes most, or one of several such, which is on or near a site of its own, 1.5 Å from the nearest part of the defect", "neighbours_in_r²SCAN": "1 H at 1.54 Å, 3 Si at 2.33 Å and 1 Bi at 2.90 Å", "against": "the line of Si in the perfect crystal", "shift_eV": {"r²SCAN": -0.12, "HSE06": -0.12, "PBEsol": -0.13}, "agreement_between_methods": "The three methods agree on the sign. They span 0.01 eV, or 8% of their mean size.", "parts_in_r²SCAN_eV": {"initial_state": -0.15, "screening": 0.03}, "alignment_and_images_included_in_r²SCAN_eV": 0.05, "reference_sites_in_r²SCAN": [{"neighbours": "4 Si at 2.36 Å"}]}], "structure_in_r²SCAN": {"shape": "One H lies between the sites, with 1 Si at 1.54 Å. One Bi lies on a 4-fold site of Si, with 4 Si at 2.64 to 2.90 Å. Those two atoms are 4.44 Å apart.", "largest_force_eV_per_Å": 0.03, "triplet_above_the_closed_shell_at_this_structure_and_k_point_eV": 1.1, "nearest_and_most_shifted_atoms": {"columns": "atom, x, y and z (Å from the defect's middle), and initial-state shift (eV; Bi 4f and Si 2p) from its own site in the perfect crystal, or for one of the defect's own atoms from its reference", "rows": ["H1 -1.281 -1.281 1.281 –", "Bi2 1.281 1.281 -1.281 -0.78", "Si3 -0.393 -0.393 0.393 -0.15", "Si4 -2.699 0.089 2.699 -0.07", "Si5 0.089 -2.699 2.699 -0.07", "Si6 -2.699 -2.699 -0.089 -0.07", "Si7 2.908 -0.008 -2.908 +0.11", "Si8 2.908 2.908 0.008 +0.11", "Si9 -0.008 2.908 -2.907 +0.11", "Si10 -1.286 -1.285 4.016 -0.02", "Si11 -4.015 -1.286 1.286 -0.02", "Si12 -1.286 -4.015 1.285 -0.02", "Si13 -1.362 1.492 1.362 -0.12", "Si14 1.492 -1.362 1.362 -0.12", "Si15 -1.362 -1.362 -1.492 -0.12", "Si16 4.194 -1.309 -1.445 +0.03", "Si17 1.442 -4.046 4.046 -0.14", "Si18 -4.046 1.442 4.046 -0.14", "Si19 -4.046 -4.046 -1.442 -0.14"]}, "references": {"Bi_Si(+1)": "One Bi lies on a 4-fold site of Si, with 4 Si at 2.62 Å."}, "primitive_cell_Å": ["0.0000 2.7221 -2.7221", "-2.7221 -2.7221 0.0000", "0.0000 2.7221 2.7221"], "supercell_matrix": [[-3, -6, -3], [-3, 0, 3], [-3, 0, -3]], "nearest_image_Å": 16.3}, "run_times": ["r²SCAN relaxation in VASP, with core levels and a triplet's single point, 2 runs (216 to 217 atoms): 765 to 943 s each on 16 vCPUs (AMD EPYC).", "r²SCAN relaxation of the perfect cell in VASP, with core levels and Bader charges (216 atoms): 466 s on 16 vCPUs (AMD EPYC).", "r²SCAN single point in VASP, and its Bader charges in critic2 (216 atoms): 447 s on 16 vCPUs (Intel Xeon).", "r²SCAN single points without a core hole and with each, in VASP, from a semilocal warm-up, 3 runs (216 to 217 atoms): 469 to 2,229 s each on 16 vCPUs (Intel Xeon).", "HSE06 single point without a core hole, in VASP, from a semilocal warm-up, 3 runs (216 to 217 atoms): 1,029 to 1,366 s each on 16 vCPUs (AMD EPYC).", "HSE06 single point with a core hole, in VASP, from a semilocal warm-up, 4 runs (216 to 217 atoms): 870 to 1,224 s each on 16 vCPUs (AMD EPYC).", "PBEsol single points without a core hole and with each, in VASP, from a semilocal warm-up, 3 runs (216 to 217 atoms): 253 to 330 s each on 16 vCPUs (AMD EPYC).", "PBEsol single point without a core hole, in VASP, from a semilocal warm-up (216 atoms): 156 s on 16 vCPUs (AMD EPYC)."]}